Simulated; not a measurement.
{"formula": "Co4SbAs3", "space_group": "Pm", "property": "magnetic ground state among collinear orders", "method": {"name": "r²SCAN", "program": "dft", "known_error": "On metals of V to Ni other than oxides and halides in our tests, it told rightly whether a magnet has a net moment or is an antiferromagnet in 82 of 96, made strong magnets' net moments 14% too large on average, and gave moments to 13 of 22 that have no magnetic order. Its competing phases and elements may have used any of our builds. Put on one zero, their energies agreed within 0.13 meV per atom in nine of ten, but about one magnetic run in fifty ended in another state."}, "notes": ["The moments are spins alone, and a site's is that within a sphere whose radius is about 0.4 of its atom's shortest bond.", "A label such as Co1 counts that element's sites, in the structure's order.", "The values with spin–orbit coupling rest on a further run, with no atom moved and the spins started along c. All the others leave it out.", "The polarisation is averaged over about 0.1 eV, and is negative since it favours the spin of the negative moments.", "Moments that are too large can reverse the polarisation's sign, as they do in iron.", "r²SCAN puts the magnetic metals Cr, Fe and Co too low in energy beside many of their compounds, so one that has been made can seem unstable, most of all where that element is among its competing phases.", "In our tests r²SCAN made most magnetic metals' net moments too large, a few by over half. A weak moment can be several times too large, and even a large one may not be real."], "caution": "Some of these results are doubtful; see the notes after them.", "structure": {"cell": {"a": 5.048, "b": 3.614, "c": 6.294, "beta": 90.1}, "sites": [["Co", "1a", 0, 0, 0], ["Co", "1a", 0.4935, 0, 0.012], ["Co", "1b", 0.003, 0.5, 0.4847], ["Co", "1b", 0.4872, 0.5, 0.4663], ["Sb", "1a", 0.7352, 0, 0.6607], ["As", "1a", 0.2351, 0, 0.3251], ["As", "1b", 0.2495, 0.5, 0.8253], ["As", "1b", 0.7557, 0.5, 0.1591]], "relaxed_in": "r²SCAN", "starting_structure": "a calculated one from the Open Quantum Materials Database"}, "values": {"magnetic_order": "ferrimagnetic", "kind_of_order_is_decided_in_this_method": true, "net_moment_μB_per_formula_unit": 0.04, "magnetisation_T": 0.004, "site_moments_μB": {"Co1": -0.59, "Co2": 0.67, "Co3": 0.51, "Co4": -0.55}, "spin_polarisation_at_fermi_level_percent": -1, "with_spin_orbit": {"sizes_of_spin_moments_μB": {"Co": {"from": 0.53, "to": 0.66}}}, "without_it_on_the_same_k_points": {"sizes_of_spin_moments_μB": {"Co": {"from": 0.53, "to": 0.67}}}, "list_of_orders": [{"order": "the ground state's order (spins opposed in all of the Co3–Co4 pairs at 2.45 Å, all of the Co1–Co2 pairs at 2.56 Å and none of the Co2–Co2 pairs at 3.61 Å)", "energy_meV_per_magnetic_atom": 0}, {"order": "spins opposed in all of the Co1–Co2 pairs at 2.56 Å and all of the Co2–Co2 pairs at 3.61 Å (0.3 μB on only half of the Co)", "energy_meV_per_magnetic_atom": 6.1}, {"order": "spins opposed in all of the Co2–Co2 pairs at 3.61 Å (0.3 μB on only 1/4 of the Co)", "energy_meV_per_magnetic_atom": 6.3}]}, "ground_state": {"method": "r²SCAN", "program": "dft", "energy_above_hull_meV_per_atom": 80}, "notes_on_the_results": {"notes": ["By their coarse meshes of k-points, the list's energies can be several meV off.", "Spins are opposed in all of the Co3–Co4 pairs at 2.45 Å and in all of the Co1–Co2 pairs at 2.49 Å. DFT often gives a metal weak moments that the real one lacks, so this one's may not be real.", "This is the lowest state found from 33 collinear starts. The list's distances and energies, per Co, are from rougher runs with fewer k-points, on the structure relaxed from parallel spins. Some spins of a parallel start turned over by themselves, so there is no relaxed parallel state to compare with. The list leaves out the state without moments, which lies at +8.8."]}}